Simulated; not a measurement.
{"formula": "NiMn4O8", "space_group": "C2/m", "property": "electric field gradients and quadrupole couplings", "method": {"name": "r²SCAN+U (U = 2.4 eV on Ni and 1.7 eV on Mn)", "program": "our DFT code", "known_error": "In our tests on 74 crystals, none a known magnet or with a U, 83 quadrupole couplings lay typically 10% from the measured ones, but small ones can be far off, and in four salts with nearly degenerate d orbitals Fe's Mössbauer splittings were mostly 1.6 to 3 times too large."}, "notes": ["The gradients are for atoms at rest. Vzz is the tensor's principal value of largest size. A coupling is the size of eQVzz/h, for the isotope's tabulated quadrupole moment Q (Stone, IAEA, INDC(NDS)-0833, 2021). A site's number counts its element's sites in the structure's order.", "The gradient at Ni is less sure than the known error says. In our repeats of gradients over 0.3 × 10²¹ V/m² that passed our other checks, our DFT code's and VASP's sizes differed by over a quarter at 17 of 48 sites of Ni and 12 of 44 of Ir, against 4% of all others.", "The gradients are those of the magnetic state, whose order, uneven filling of the orbitals or slight distortion can give a site a gradient or an asymmetry that the structure's symmetry forbids. Where it makes a site's atoms differ, the largest is given. An NQR line leaves out the hyperfine field of that order, which would split it.", "The remaining notes are on the crystal's structure and ground state.", "In our tests on oxides, the gap in r²SCAN with a U missed measured ones by 0.5 eV on average, and was about as often too wide as too narrow.", "r²SCAN+U can choose the wrong magnetic order, or give one to a crystal that really has none."], "caution": "Some of these results are doubtful; see the notes after them.", "values": {"sites": {"Ni": {"Vzz_1e21_V_per_m2": 2.39, "asymmetry": 0.71, "isotope": "61Ni", "quadrupole_coupling_size_MHz": 9.34, "highest_NQR_line_MHz": 5.05}, "Mn1": {"Vzz_1e21_V_per_m2": 2.63, "asymmetry": 0.71, "Vzz_axis": "at 70° to its shortest bond (to O)", "isotope": "55Mn", "quadrupole_coupling_size_MHz": 21.0, "highest_NQR_line_MHz": 5.82}, "Mn2": {"Vzz_1e21_V_per_m2": -1.82, "asymmetry": 0.69, "Vzz_axis": "along b", "isotope": "55Mn", "quadrupole_coupling_size_MHz": 14.5, "highest_NQR_line_MHz": 4.04}, "O1": {"Vzz_1e21_V_per_m2": 2.98, "asymmetry": 0.02, "isotope": "17O", "quadrupole_coupling_size_MHz": 1.84, "highest_NQR_line_MHz": 0.552}, "O2": {"Vzz_1e21_V_per_m2": 4.23, "asymmetry": 0.82, "isotope": "17O", "quadrupole_coupling_size_MHz": 2.62, "highest_NQR_line_MHz": 0.713}, "O3": {"Vzz_1e21_V_per_m2": -4.55, "asymmetry": 0.63, "isotope": "17O", "quadrupole_coupling_size_MHz": 2.82, "highest_NQR_line_MHz": 0.792}}}, "structure": {"cell": {"a": 9.719, "b": 5.674, "c": 6.759, "beta": 128.57}, "sites": [["Ni", "2a", 0, 0, 0], ["Mn", "4h", 0, 0.2521, 0.5], ["Mn", "4i", 0.2714, 0, 0.0047], ["O", "4i", 0.0196, 0, 0.7073], ["O", "4i", 0.4997, 0, 0.6912], ["O", "8j", 0.2074, 0.2308, 0.1422]], "relaxed_in": "r²SCAN+U (U = 2.4 eV on Ni and 1.7 eV on Mn)", "starting_structure": "a calculated one from the Alexandria database"}, "ground_state": {"method": "r²SCAN+U", "program": "our DFT code", "energy_above_hull_meV_per_atom": 61, "magnetic_order": "ferrimagnetic"}, "notes_on_the_results": {"notes": ["By Löwdin's projections, Mn1's d orbitals hold 5.03 electrons, and dxy + dx²−y² − (dxz + dyz)/2 − dz² is −0.22, with z along the axis of Vzz; Mn2's d orbitals hold 4.99 electrons, and dxy + dx²−y² − (dxz + dyz)/2 − dz² is 0.00, with z along the axis of Vzz. These counts move charge from anions to cations, so they compare only between sites with like neighbours, and to about 0.03 electron. A positive imbalance makes Vzz more positive, but uneven p orbitals, which aren't counted, often outweigh it.", "Where the asymmetry is near 1, Vzz's sign and axis say little.", "The remaining notes are on the crystal's structure and ground state.", "Learned potentials relaxed some other structures of this formula and put them higher, and DFT didn't calculate them, so one may still be lower.", "The electrons with a U may settle in several states, and this is the lowest that a search found in this cell."]}, "run_times": {"this_property": ["Our DFT code, r²SCAN+U single point with electric field gradients (13 atoms, 294 k-points, spin-polarised): 23 s on 16 vCPUs (AMD EPYC).", "Our DFT code, r²SCAN+U single point (13 atoms, 294 k-points, spin-polarised): 36 s on 16 vCPUs (AMD EPYC).", "Together these used 16 vCPU-minutes."]}}